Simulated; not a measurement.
{"material": "R-3c Zr₃O(10-11) on I4/mcm Zr₂Si(211)", "family": "joints between two conductors", "design": {"substrate": "Zr2Si", "film": "Zr3O", "fit": 1}, "method": "One abrupt interface between two stoichiometric slabs in vacuum, at 0 K, with the film strained to the substrate. Indices are on the axes of each space group's standard setting. Each crystal was relaxed beforehand in r²SCAN+rVV10 in VASP. The learned potential PET-MAD ranked its faces and endings, and with D3 chose the arrangement, and but for magnetic metals and some other magnets set the film's thinning and inner displacements and each slab's far face, which DFT holds as they are. r²SCAN+rVV10 in our DFT code (PAW, 480 eV, dipole correction) relaxed up to 6 Å on each side of the interface, and the same atoms of each slab alone, for up to three pairs of endings. The values are those of the pair with the highest work of separation less the cost of its two cuts, which is the potential's less what the bare slabs gain in DFT.", "check_against_measurements": {"summary": "The works were compared with published values for 30 pairs. The 6 pairs of solid elements, whose values rest on estimated surface energies, were 0.27 J/m² off (root mean square), but the 24 of a metal on a carbide, nitride or boride, mostly measured as liquid drops and then raised by 28% (the median by which the solid metals' calculated surface energies exceed their liquids' measured surface tensions), were 1.3 J/m² too high on average, and their differences hardly beat predicting none (1.15 against 1.26 J/m²). The work functions of 41 faces, nearly all of elements, were 0.31 eV off, and 0.11 eV too low on average. Works between other compounds, and the distance, are unchecked. About a fifth of the library was added after this comparison: most of its magnets, ordered alloys and semimetals, every crystal of over 24 atoms, and those with Pr, Nd or a noble gas.", "properties": {"work of separation": {"bar": "missed, with an error in a change of 1.18 J/m², against a bar of 0.45 and 1.44 for predicting no change", "least_change_taken_as_resolved": "1.45 J/m²"}, "contact potential": {"bar": "missed, with an error in a change of 0.41 eV, against a bar of 0.30 and 0.82 for predicting no change", "least_change_taken_as_resolved": "0.45 eV"}}}, "warnings": ["Nothing tests how far the two crystals would react in time, or whether this interface could be grown. Other faces, endings or oxygen contents can give very different values."], "substrate": {"formula": "Zr2Si", "space_group": "I4/mcm", "lattice_lengths_A": [6.619, 6.619, 5.284], "face": "(211)", "cells_in_the_ending": 1, "outer_planes_before_relaxing": "ZrSi, Zr₂ at 0.6 Å, ZrSi at 1.2 Å, ZrSi at 2.7 Å", "on_the_relaxed_bare_face": "each element's outermost atom lies at a depth of 0.0 Å for Si and 0.3 Å for Zr", "bare_work_function_eV": 4.08}, "film": {"formula": "Zr3O", "space_group": "R-3c", "lattice_lengths_A": [5.644, 5.644, 15.541], "face": "(10-11)", "cells_in_the_ending": 1, "outer_planes_before_relaxing": "O, Zr at 0.4 Å, Zr at 1.2 Å, Zr at 1.9 Å", "on_the_relaxed_bare_face": "each element's outermost atom lies at a depth of 0.0 Å for O and 0.5 Å for Zr", "note": "The lattice lengths are the unstrained crystal's, and the bare levels the strained film's.", "bare_work_function_eV": 3.74}, "fit": "3 cells of Zr₃O(10-11) on 2 of Zr₂Si(211), with [1-210] along [1-1-1], in 89.6 Å² and 120 atoms; the film is strained by +2.5% and −4.9% in the plane and +2.3% along its normal", "values": {"work_of_separation_J_per_m2": 3.05, "shortest_distance_across_A": 2.08, "contact_potential_eV": -0.34}, "standard_errors": {"work_of_separation_J_per_m2": 0.03, "contact_potential_eV": 0.36, "shortest_distance_across_A": 0.25}, "definitions": {"work_of_separation_J_per_m2": "The energy to part the interface into two relaxed slabs, with the film still strained.", "shortest_distance_across_A": "The shortest distance between an atom of the substrate and one of the film.", "contact_potential_eV": "The film's work function less the substrate's, on the bare faces that join.", "standard_errors": "Rough allowances for tied endings, a field in a slab, charge in r²SCAN's bands or a semimetal's gap on the k-mesh. They aren't statistical, and leave out the method's own error."}, "search": ["the learned potential PET-MAD, with D3's dispersion, relaxed 48 placings of 3 pairs of endings, and has a work of separation of 3.29 J/m² for this one", "Zr₂Si ends, before relaxing and in one cell of its face, in ZrSi, Zr₂ at 0.6 Å, ZrSi at 1.2 Å, ZrSi at 2.7 Å", "Zr₃O ends, before relaxing and in one cell of its face, in O, Zr at 0.4 Å, Zr at 1.2 Å, Zr at 1.9 Å"], "other_endings": ["in the same DFT with Zr₃O ending in Zr, Zr at 0.7 Å, O at 1.2 Å, Zr at 1.6 Å, which ranks 0.02 J/m² behind: contact potential −0.93 eV and work of separation 3.03 J/m², with a bare work function of 3.15 eV for Zr₃O and Zr–Si nearest across (its joined cell's furthest atom, of Zr, moved 0.45 Å)", "in the same DFT with Zr₃O ending in Zr, O at 0.4 Å, Zr at 0.9 Å, Zr at 1.6 Å, which ranks 0.05 J/m² behind: contact potential −1.07 eV and work of separation 2.99 J/m², with a bare work function of 3.01 eV for Zr₃O and O–Zr nearest across (its joined cell's furthest atom, of Zr, moved 0.61 Å)", "another pair of endings ties with the first, in this ranking or in the potential's alone, so its values could have come first"], "bonding": "shortest distance across 2.08 Å (O–Zr, the film's atom first); contacts within 1.17 times their covalent radii and 0.7 Å of both atoms' shortest: O–Zr 6.7 per nm² at 2.08–2.74 Å, Zr–Si 7.8 per nm² at 2.64–3.22 Å, Zr–Zr 7.8 per nm² at 2.85–3.42 Å", "structure": {"cell_A": [[5.375, 0.0, 0.0], [2.417, 16.679, 0.0], [0.0, 0.0, 38.4]], "symbols": "Si Zr Zr Zr Zr Si Si Zr Zr Zr Zr Si Si Zr Zr Zr Zr Si Si Zr Zr Zr Zr Si Si Zr Zr Zr Zr Si Si Zr Zr Zr Zr Si Si Zr Zr Zr Zr Si Si Zr Zr Zr Zr Si Si Zr Zr Zr Zr Si Si Zr Zr Zr Zr Si Zr Zr Zr O Zr Zr Zr O Zr Zr Zr O Zr Zr Zr O Zr Zr Zr O Zr Zr Zr O Zr Zr Zr O Zr Zr Zr O Zr Zr Zr O Zr Zr Zr O Zr Zr Zr O Zr Zr Zr O Zr Zr Zr O Zr Zr Zr O Zr Zr Zr O", "substrate_atoms": 60, "positions_from_the_learned_potential_A": [[4.59, 1.38, 7.28], [1.85, 5.22, 7.58], [4.46, 7.32, 7.85], [1.86, 1.85, 7.94], [4.45, 3.99, 8.29], [1.79, 7.86, 8.43], [5.83, 5.92, 9.81], [4.66, 1.4, 10.06], [1.86, 3.54, 10.35], [3.15, 6.42, 10.48], [1.87, 0.21, 10.82], [4.55, 4.03, 11.09], [3.25, 2.13, 12.38], [5.95, 5.95, 12.62], [3.16, 8.08, 12.95], [0.56, 2.62, 13.1], [3.14, 4.75, 13.43], [1.95, 0.23, 13.67], [4.53, 6.68, 14.98], [3.33, 2.16, 15.18], [5.92, 4.29, 15.57], [1.84, 7.18, 15.74], [0.53, 0.96, 15.94], [3.27, 4.78, 16.24], [1.86, 2.83, 17.51], [4.53, 6.78, 17.81], [3.36, 0.4, 17.91], [4.53, 3.22, 18.36], [1.83, 5.34, 18.54], [0.69, 0.97, 18.68], [3.11, 9.71, 7.28], [5.74, 13.56, 7.58], [2.98, 15.66, 7.85], [5.76, 10.19, 7.94], [2.97, 12.33, 8.29], [5.69, 16.2, 8.43], [4.35, 14.26, 9.81], [3.18, 9.74, 10.06], [5.76, 11.88, 10.35], [7.04, 14.75, 10.48], [5.76, 8.55, 10.82], [3.07, 12.37, 11.09], [1.77, 10.47, 12.38], [4.47, 14.29, 12.62], [7.05, 16.42, 12.95], [4.46, 10.96, 13.1], [7.04, 13.09, 13.43], [5.84, 8.57, 13.67], [3.06, 15.0, 14.93], [1.88, 10.49, 15.2], [4.46, 12.6, 15.54], [5.75, 15.46, 15.6], [4.46, 9.31, 16.01], [7.15, 13.1, 16.24], [5.92, 11.2, 17.56], [3.07, 15.07, 17.75], [1.79, 8.64, 18.57], [3.2, 11.84, 18.29], [5.59, 13.89, 18.48], [4.47, 9.5, 18.71], [4.22, 14.54, 31.12], [4.78, 0.12, 30.46], [6.73, 13.68, 29.92], [3.06, 15.12, 29.39], [4.69, 16.49, 28.78], [4.08, 13.35, 28.19], [7.4, 15.8, 27.49], [3.27, 0.49, 26.93], [6.74, 12.93, 26.43], [4.75, 15.4, 25.77], [4.06, 12.33, 25.1], [5.78, 13.67, 24.57], [7.42, 15.08, 23.92], [1.75, 0.84, 23.34], [4.74, 14.25, 22.71], [3.18, 15.75, 22.09], [4.75, 0.73, 21.26], [2.15, 14.1, 20.83], [4.53, 16.23, 20.46], [3.34, 1.34, 19.82], [1.62, 8.98, 31.12], [4.6, 11.24, 30.46], [4.13, 8.12, 29.92], [5.84, 9.56, 29.39], [2.09, 10.93, 28.78], [1.48, 7.79, 28.19], [4.8, 10.24, 27.49], [3.09, 11.6, 26.93], [4.14, 7.37, 26.43], [2.15, 9.84, 25.77], [1.48, 6.74, 25.1], [3.12, 8.1, 24.56], [4.81, 9.43, 24.1], [6.74, 11.87, 23.43], [2.08, 8.82, 22.72], [5.65, 10.06, 22.2], [3.87, 11.42, 21.77], [4.75, 8.25, 21.01], [6.34, 10.95, 20.33], [2.66, 12.15, 20.28], [4.4, 3.42, 31.12], [2.01, 5.68, 30.46], [1.53, 2.56, 29.92], [3.24, 4.0, 29.39], [4.87, 5.37, 28.78], [4.26, 2.24, 28.19], [2.2, 4.68, 27.49], [5.87, 6.05, 26.93], [1.54, 1.81, 26.43], [4.93, 4.28, 25.77], [4.3, 1.17, 25.1], [0.6, 2.53, 24.56], [2.22, 3.96, 23.98], [4.29, 6.39, 23.36], [4.89, 3.22, 22.78], [3.27, 4.62, 22.17], [1.74, 6.13, 21.49], [2.0, 2.83, 20.65], [4.49, 5.17, 20.44], [5.9, 6.74, 19.66]], "relaxed_positions_A": [[4.59, 1.38, 7.28], [1.85, 5.22, 7.58], [4.46, 7.32, 7.85], [1.86, 1.85, 7.94], [4.45, 3.99, 8.29], [1.79, 7.86, 8.43], [5.83, 5.92, 9.81], [4.66, 1.4, 10.06], [1.86, 3.54, 10.35], [3.15, 6.42, 10.48], [1.87, 0.21, 10.82], [4.55, 4.03, 11.09], [3.25, 2.13, 12.38], [5.95, 5.95, 12.62], [3.16, 8.08, 12.95], [0.56, 2.62, 13.1], [3.14, 4.75, 13.43], [1.95, 0.23, 13.67], [4.53, 6.67, 14.98], [3.34, 2.15, 15.18], [5.92, 4.3, 15.55], [1.84, 7.18, 15.76], [0.53, 0.94, 15.93], [3.26, 4.77, 16.24], [1.86, 2.81, 17.51], [4.54, 6.73, 17.8], [3.37, 0.42, 17.93], [4.53, 3.25, 18.34], [1.82, 5.33, 18.52], [0.68, 0.98, 18.68], [3.11, 9.71, 7.28], [5.74, 13.56, 7.58], [2.98, 15.66, 7.85], [5.76, 10.19, 7.94], [2.97, 12.33, 8.29], [5.69, 16.2, 8.43], [4.35, 14.26, 9.81], [3.18, 9.74, 10.06], [5.76, 11.88, 10.35], [7.04, 14.75, 10.48], [5.76, 8.55, 10.82], [3.07, 12.37, 11.09], [1.77, 10.47, 12.38], [4.47, 14.29, 12.62], [7.05, 16.42, 12.95], [4.46, 10.96, 13.1], [7.04, 13.09, 13.43], [5.84, 8.57, 13.67], [3.06, 15.0, 14.93], [1.88, 10.47, 15.2], [4.47, 12.61, 15.53], [5.74, 15.45, 15.61], [4.46, 9.29, 16.03], [7.15, 13.09, 16.24], [5.92, 11.17, 17.57], [3.09, 15.06, 17.75], [1.8, 8.57, 18.62], [3.2, 11.86, 18.29], [5.61, 13.89, 18.49], [4.47, 9.5, 18.76], [4.22, 14.53, 31.17], [4.78, 0.11, 30.5], [6.73, 13.67, 29.97], [3.06, 15.11, 29.43], [4.69, 16.48, 28.82], [4.07, 13.34, 28.24], [7.4, 15.79, 27.54], [3.27, 0.48, 26.97], [6.73, 12.92, 26.47], [4.74, 15.39, 25.81], [4.06, 12.32, 25.15], [5.78, 13.65, 24.6], [7.43, 15.05, 23.94], [1.73, 0.85, 23.37], [4.78, 14.27, 22.76], [3.17, 15.72, 22.1], [4.73, 0.67, 21.27], [2.17, 14.1, 20.85], [4.5, 16.24, 20.46], [3.32, 1.32, 19.87], [1.62, 8.97, 31.17], [4.6, 11.23, 30.5], [4.13, 8.11, 29.97], [5.84, 9.55, 29.43], [2.09, 10.92, 28.82], [1.48, 7.79, 28.24], [4.8, 10.23, 27.54], [3.09, 11.6, 26.97], [4.14, 7.36, 26.47], [2.15, 9.83, 25.81], [1.46, 6.75, 25.14], [3.11, 8.08, 24.61], [4.78, 9.41, 24.12], [6.73, 11.85, 23.47], [2.08, 8.8, 22.75], [5.64, 10.04, 22.22], [3.93, 11.44, 21.74], [4.75, 8.23, 21.06], [6.39, 10.9, 20.38], [2.67, 12.16, 20.28], [4.4, 3.41, 31.17], [2.0, 5.67, 30.5], [1.53, 2.55, 29.97], [3.24, 3.99, 29.43], [4.87, 5.36, 28.82], [4.25, 2.23, 28.24], [2.2, 4.67, 27.54], [5.86, 6.04, 26.97], [1.54, 1.8, 26.47], [4.92, 4.27, 25.81], [4.28, 1.18, 25.15], [0.59, 2.53, 24.59], [2.2, 3.94, 23.98], [4.24, 6.38, 23.4], [4.88, 3.21, 22.82], [3.24, 4.58, 22.16], [1.74, 6.14, 21.48], [2.1, 2.88, 20.72], [4.51, 5.16, 20.45], [5.9, 6.76, 19.66]], "largest_force_eV_per_A": 0.061}, "run_times": ["structure search with the learned potential PET-MAD and D3 (120 atoms): 168 s on 16 vCPUs (Intel Xeon).", "r²SCAN+rVV10 relaxation of a slab in our DFT code, 7 runs (60 to 120 atoms): 97 to 605 s each on 16 vCPUs (Intel Xeon).", "r²SCAN+rVV10 single point of a slab in our DFT code, 7 runs (60 to 120 atoms): 62 to 460 s each on 16 vCPUs (Intel Xeon)."]}